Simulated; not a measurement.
{"formula": "NiSn(BO3)2", "space_group": "R-3", "property": "electronic permittivity and Born charges", "method": {"name": "HSE06 perturbation theory, with the ions held, on the structure from r²SCAN+U (U = 2.4 eV on Ni), in its magnetic order", "program": "dft", "known_error": "In our tests of HSE06 on 15 magnetic insulators, beside four in which it gave no value or didn't finish, the electronic permittivity was typically 6% from the measured one, and no crystal's mean error was much over 10%, except in two compounds of Eu, whose values were 20 and 51% too high."}, "notes": ["The indices and the reflectance, at normal incidence, hold well below the gap and above the vibrations, and the polarisability is by Clausius and Mossotti's relation. A single permittivity is a mean over directions, and the single index and the reflectance follow from the mean electronic permittivity. The principal indices are listed lowest first, and the birefringence is their spread.", "Tensors have x along a and y in the plane of a and b, and a Born tensor is that of the atom at its site's listed position, with a row for each direction of the field.", "The structure's stability wasn't tested in HSE06.", "The values leave out spin–orbit coupling.", "The remaining notes are on the crystal's structure and ground state.", "In our tests on oxides of divalent Mn or Ni, the gap in r²SCAN with a U was mostly too narrow, by up to 1.8 eV.", "r²SCAN+U can choose the wrong magnetic order, or give one to a crystal that really has none."], "caution": "The crystal's structure or ground state is in some doubt; see the notes after the results.", "structure": {"cell": {"a": 4.707, "c": 14.809}, "sites": [["Ni", "3a", 0, 0, 0], ["Sn", "3b", 0, 0, 0.5], ["B", "6c", 0, 0, 0.2495], ["O", "18f", -0.0016, 0.2915, 0.7509]], "relaxed_in": "r²SCAN+U (U = 2.4 eV on Ni)", "starting_structure": "a calculated one from the Open Quantum Materials Database"}, "values": {"electronic_permittivity": 3.44, "refractive_index": 1.86, "principal_refractive_indices": [1.783, 1.89, 1.89], "birefringence": 0.107, "reflectance_below_the_gap": 0.09, "electronic_polarisability_Å3_per_formula_unit": 10.1, "electronic_permittivity_tensor": [[3.57, 0, 0], [0, 3.57, 0], [0, 0, 3.18]], "born_charges_e": [{"site": "Ni", "mean": 2.27, "tensor": [[2.2, 0.03, 0], [-0.03, 2.2, 0], [0, 0, 2.41]]}, {"site": "Sn", "mean": 4.3, "tensor": [[4.39, 0.16, 0], [-0.16, 4.39, 0], [0, 0, 4.12]]}, {"site": "B", "mean": 2.26, "tensor": [[2.93, -0.23, 0], [0.23, 2.93, 0], [0, 0, 0.91]]}, {"site": "O", "mean": -1.85, "tensor": [[-1.91, 0.51, 0.37], [0.42, -2.24, 0.14], [0.32, 0.09, -1.39]]}]}, "ground_state": {"method": "r²SCAN+U", "program": "dft", "energy_above_hull_meV_per_atom": 0, "magnetic_order": "ferromagnetic", "kind_of_order_is_decided_in_this_method": false}, "notes_on_the_results": {"notes": ["The remaining notes are on the crystal's structure and ground state.", "The magnetic order is undecided, since the lowest states are too close to rank with confidence.", "The gap depends on the order: in r²SCAN+U and on the same k-points, another state, with opposed spins and no net moment, has a gap that is 0.15 eV wider."]}, "run_times": {"this_property": ["HSE06 single point (10 atoms, 25 k-points, spin-polarised): 10 s on 16 vCPUs (AMD EPYC).", "HSE06 DFPT permittivity and Born charges with their ground state (10 atoms, 25 k-points, further k-points of its own for the field's response, spin-polarised): 49 s on 16 vCPUs (AMD EPYC).", "Together these used 16 vCPU-minutes."]}}